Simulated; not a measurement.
{"what": "The least recoil energy that knocks H off a surface, as in sputtering and in the ion step of plasma atomic layer etching", "surface": "a rearranged form of amorphous Si₃N₄ with F and NH", "kick": "It's given to the H atom, along the outward normal.", "series": "Other records change the material, its ending, the modifier, its coverage, the kicked atoms or the angle.", "method": "Born–Oppenheimer molecular dynamics in plane-wave PAW DFT, with r²SCAN in VASP, a cutoff of 400 eV and no dipole correction. It has Γ alone, Gaussian smearing of 0.08 eV, whose free energy it follows, and the PAW files F, H, N and Si.", "search": "The kicked atoms are given one common velocity, and the rest start still, at 0 K. Velocity Verlet moves them on VASP's forces, with no thermostat and a time step that keeps each move under about 0.1 Å. As bonds stretch, the electrons are solved again from spin-polarised starts, and a lower state is taken. A trial near the threshold then goes back to about where that state became the lower. The energy that it still gains is added to the outward motion of the kicked atoms and their ligands. A trial ends once the leading atom has turned back, or has come clear, with whatever it carries, by 2.5 Å more than the covalent radii's sum and at least 4 Å, or by 0.8 Å less once it's over the whole slab and pulled by under 0.2 eV/Å. One that does neither in 1.6 ps or 700 steps, or that nears the slab's next image, counts as not leaving. One that is clear counts as leaving if it has energy to spare. That is its kinetic energy along the normal, less the binding that remains and the numerical drift of the total energy, of which a hot molecule, or one with atoms that weren't kicked, is charged only its rise's share. The binding comes from the slab and the fragment calculated apart, each neutral and as it stands. Kicks are tried until one that takes it off and one that doesn't lie within 6%. That assumes that a stronger kick never does less, which can fail where the atom runs into others or can take them with it. Where that seemed likely, a weaker kick was tried too.", "limits": "This is one site and one direction, and counts only the first flight. What leaves is taken to be neutral, and the electrons stay in their lowest state that was found. Their total spin is free to change, which a real flight may be too quick for, and would then cost more. There are no vibrations, which would spread the threshold, and no spin–orbit coupling, which would lower it for a heavy open-shell atom. It isn't the ion energy at which sputtering begins, since an ion passes on only part of its energy, and that has to be turned outwards.", "check_against_measurements": "Three thresholds in r²SCAN were checked against electron-beam damage. A threshold's largest part is the energy to free an atom, which was checked by 24 elements' cohesive energies, without zero-point or spin–orbit terms. In r²SCAN those are a mean of 0.36 eV (6%) off, and the differences between elements 0.51 eV (25%), of which 94% have the right sign. The three thresholds meet the marks that were set beforehand, and those differences miss theirs, of 20%. Neither check has a surface of this sort, so it's unchecked.", "slab": "F₅H₁₈N₄₁Si₃₁, over 116 Å². The slab was cut from a glass that learned NEP potentials quenched from the melt, and that r²SCAN+rVV10 relaxed to zero stress. Its lower part is held, and the cut bonds there are capped with H. The learned PET-MAD-S 1.6 annealed both the glass and the slab's top, and r²SCAN+rVV10 then chose among several forms. This is one patch of 1.2 nm² of one glass, whose sites differ from each other and from other patches'. Its top has tetrahedra that share an edge, which may be unusually reactive. All that, and any count in its name, describes the surface as it was first made. A further search with nothing added, on learned potentials and then in DFT, found a rearranged form, which is the start here. Its energy against the first, in eV a cell, is -0.44 in r²SCAN+rVV10, -0.82 in RPBE and -0.46 in rev-vdW-DF2. Back bonds broken: 2 Si–N. New ones: 2 Si–N. Pairs of tetrahedra that share an edge, which may be unusually reactive: 6, against 5 at first. A real surface needn't have this form. Its lattice is r²SCAN+rVV10's, from our DFT code. Its free atoms were relaxed in r²SCAN in VASP, to a largest force of 0.03 eV/Å.", "threshold_in_r²SCAN": {"eV": 5.65, "between_eV": [5.501, 5.804], "found": "as the middle of those two kicks, to within 2.7%", "the_H_leaves_just_above_it_as": "H", "ratio_to_the_frozen_removal_energy": 1.12}, "the_kicked_atoms": {"about": "In r²SCAN, before the kick. Bonds are judged by distance, up to 1.25 times the covalent radii's sum, but none is counted between a compound's cations, and only one for an H on a non-metal. Bader's charges scatter by about 0.1 e between like atoms.", "kicked_mass_Da": 1.0, "depth_of_the_H_under_the_highest_atom_Å": 0.0, "bonds_to_the_rest_Å": {"H–N": [1.01]}, "Bader_charges_e": {"the_kicked_H": 0.48, "mean_of_the_atoms_that_hold_it": {"N": -1.98}}, "the_slab's_gap_on_these_k_points_eV": 4.46}, "frozen_removal_energy": {"about": "The energy to take the kicked atoms far away with every atom frozen, theirs and the slab's, as single points on the r²SCAN structure. The slab and the free atoms are each neutral, and each the lowest that a few starting spins led to. The other methods start from r²SCAN's electronic states, and only rVV10 has long-range dispersion. Nothing relaxes, so it's more than a desorption energy.", "eV": {"r²SCAN": 5.05, "r²SCAN+rVV10": 5.08, "PBEsol": 5.22, "RPBE": 4.84, "HSE06": 5.16}, "the_methods": "agree that it costs energy", "spread_eV": 0.38, "spread_%_of_r²SCAN's": 7.6, "moments_in_r²SCAN_μB": {"free H": 1, "the slab that is left": 1.0}}, "trials_in_r²SCAN": [{"kick_eV": 5.501, "outcome": "the H turned back", "after_fs": 14, "steps_calculated": 28, "highest_rise_Å": 1.39, "gained_by_changes_of_spin_state_eV": 0.02, "drift_of_the_total_energy_%_of_the_kick": 0.2}, {"kick_eV": 5.804, "outcome": "H leaves", "after_fs": 23, "steps_calculated": 42, "highest_rise_Å": 2.54, "kinetic_energy_along_the_normal_eV": 0.28, "binding_that_remains_eV": 0.01, "spare_eV": 0.25, "gained_by_changes_of_spin_state_eV": 0.03, "drift_of_the_total_energy_%_of_the_kick": 0.4}, {"kick_eV": 7.373, "outcome": "H leaves", "after_fs": 11, "steps_calculated": 31, "highest_rise_Å": 2.63, "kinetic_energy_along_the_normal_eV": 1.98, "binding_that_remains_eV": 0.01, "spare_eV": 1.94, "gained_by_changes_of_spin_state_eV": 0.29, "drift_of_the_total_energy_%_of_the_kick": 0.4}], "the_slowest_flight_that_left": {"about": "In r²SCAN, after the kick of 5.804 eV. The rise, the kinetic energy and the pull are along the normal, for the centre of mass of the kicked atoms with any ligands that hung on them, less any that have broken away. Their moment is that within the PAW spheres, which hold only part of it.", "columns": ["fs", "rise_Å", "kinetic_energy_eV", "the_cell's_potential_energy_eV", "pull_back_eV_per_Å", "moment_μB"], "rows": [[1.71, 0.53, 3.92, 1.81, 5.27, 0.0], [4.0, 1.03, 1.41, 3.98, 4.49, 0.0], [9.06, 1.55, 0.27, 5.05, 0.34, 0.34], [15.49, 2.01, 0.29, 5.09, -0.02, 0.38], [22.61, 2.54, 0.28, 5.07, 0.01, 0.38]], "hardest_pull_eV_per_Å": 5.29, "at_a_rise_of_Å": 0.62, "as_H_comes_clear": {"angle_from_the_normal_deg": 50, "kinetic_energy_of_its_sideways_motion_eV": 0.39, "kinetic_energy_of_the_slab_eV": 0.08, "largest_move_of_an_atom_of_the_slab_Å": 0.13}}, "least_energy_of_a_particle_that_could_give_the_kick": {"about": "By the kinematics of one elastic head-on collision, from the r²SCAN threshold. They hold only for one direct hit from behind the atom, as by an electron that has crossed a thin foil, and aren't thresholds for a plasma's ions.", "an_ion_eV": {"He": 8.79, "Ne": 31.2, "Ar": 58.9, "Kr": 120.0, "Xe": 187.0}, "an_electron_keV": 2.59}, "tests_of_the_method": {"The frozen removal energy in r²SCAN on a shifted 2×2 mesh": {"eV": 5.06, "difference_eV": 0.01, "difference_%": 0.1}}, "structure": {"about": "In Å, with atoms counted from 0.", "cell": [[10.728, 0.0, 0.0], [0.593, 10.854, 0.0], [0.0, 0.0, 22.8]], "symbols": ["Si", "N", "Si", "N", "N", "N", "N", "Si", "N", "Si", "Si", "N", "N", "Si", "N", "Si", "N", "Si", "Si", "Si", "N", "N", "Si", "N", "N", "N", "H", "H", "H", "H", "H", "H", "H", "H", "H", "H", "H", "H", "H", "N", "Si", "Si", "N", "Si", "N", "Si", "N", "N", "Si", "N", "N", "N", "Si", "Si", "Si", "N", "N", "Si", "Si", "N", "N", "Si", "Si", "N", "N", "Si", "Si", "Si", "Si", "Si", "Si", "N", "N", "Si", "N", "Si", "N", "F", "N", "H", "H", "H", "N", "F", "N", "N", "H", "F", "N", "N", "N", "N", "H", "F", "F"], "positions": [[1.007, 4.578, 2.898], [3.734, 6.919, 3.282], [5.192, 1.868, 3.478], [8.811, 6.255, 3.483], [3.711, 2.662, 3.536], [5.474, 0.144, 3.553], [0.959, 6.191, 3.706], [7.428, 7.49, 3.714], [8.138, 0.096, 3.828], [2.231, 7.385, 3.867], [4.791, 5.75, 3.882], [10.335, 8.554, 4.019], [1.193, 3.546, 4.276], [10.277, 6.88, 4.401], [3.258, 10.443, 4.433], [10.619, 2.415, 4.501], [6.178, 6.616, 4.522], [6.696, 0.455, 4.708], [2.89, 3.427, 4.774], [9.291, 9.658, 4.783], [6.376, 2.136, 4.84], [7.897, 8.588, 4.904], [8.696, 4.95, 4.914], [9.094, 3.269, 4.985], [3.942, 4.813, 5.137], [2.371, 7.853, 5.543], [3.997, 7.335, 2.398], [3.483, 2.948, 2.589], [6.258, 10.457, 2.727], [11.187, 8.916, 3.608], [8.732, 0.884, 3.606], [2.967, 10.382, 3.474], [10.494, 4.26, 2.169], [2.188, 4.547, 2.0], [5.754, 2.33, 2.18], [6.981, 8.052, 2.418], [1.956, 8.568, 3.009], [5.228, 4.858, 2.786], [10.335, 1.802, 3.178], [0.471, 1.088, 5.584], [2.186, 0.792, 5.6], [3.488, 9.245, 5.632], [9.809, 5.95, 5.786], [7.534, 2.997, 5.776], [7.279, 4.711, 5.921], [6.72, 8.973, 6.111], [5.028, 8.714, 6.089], [3.063, 2.231, 6.02], [6.451, 6.215, 6.22], [9.618, 10.393, 6.395], [7.043, 10.666, 6.293], [3.148, 10.496, 6.812], [3.994, 5.047, 6.857], [10.546, 0.07, 6.986], [1.995, 7.044, 7.154], [7.113, 7.624, 7.156], [5.048, 6.295, 7.248], [8.36, 11.25, 7.225], [10.04, 5.643, 7.433], [8.13, 2.118, 7.155], [11.121, 6.911, 7.828], [3.68, 2.354, 7.679], [4.783, 7.985, 7.711], [4.678, 3.696, 7.633], [9.007, 8.366, 9.135], [10.639, 8.289, 8.742], [4.006, 10.586, 8.269], [9.54, 2.649, 8.104], [5.592, -0.049, 9.167], [1.484, 4.181, 8.351], [7.865, 7.233, 8.642], [8.639, 5.75, 8.422], [7.265, 0.086, 8.844], [2.056, 9.204, 9.054], [2.749, 10.729, 9.439], [1.239, 1.351, 9.294], [0.968, 8.465, 10.111], [0.752, 1.801, 10.737], [3.084, 8.009, 8.186], [8.076, -1.555, 9.375], [1.154, 7.737, 10.788], [7.759, 0.582, 9.587], [4.487, 1.046, 8.392], [8.885, 3.002, 9.536], [2.212, 2.626, 8.605], [10.583, 4.013, 7.751], [5.235, 3.91, 8.454], [6.75, 7.067, 9.779], [2.374, 5.309, 7.335], [11.539, 9.507, 7.887], [-0.217, 1.243, 8.307], [4.653, -1.443, 8.687], [8.631, 5.103, 9.207], [1.379, 4.849, 9.804], [5.548, 0.139, 10.749]], "held_atoms": [0, 1, 2, 3, 4, 5, 6, 7, 8, 9, 10, 11, 12, 13, 14, 15, 16, 17, 18, 19, 20, 21, 22, 23, 24, 25, 26, 27, 28, 29, 30, 31, 32, 33, 34, 35, 36, 37, 38], "kicked_atoms": [80], "direction_of_the_kick": [0, 0, 1], "moves_of_over_0.2_Å_by_the_end_of_the_trial_at_5.804_eV": {"H 80": [-0.44, 1.74, 2.54]}}, "run_times": ["r²SCAN relaxation in VASP (95 atoms): 390 s on 16 vCPUs (AMD EPYC).", "single point in VASP (r²SCAN), 6 runs (94 to 95 atoms): 114 to 337 s each on 16 vCPUs (AMD EPYC).", "single points of a free atom or molecule in VASP, in several spin states (r²SCAN) (1 atoms): 19 s on 16 vCPUs (Intel Xeon).", "a leg of a r²SCAN trajectory in VASP, 3 runs (95 atoms): 1,752 to 3,386 s each on 16 vCPUs (AMD EPYC, Intel Xeon).", "single points in VASP (r²SCAN, r²SCAN+rVV10, PBEsol, RPBE), 2 runs (94 to 95 atoms): 155 to 208 s each on 16 vCPUs (AMD EPYC).", "single points of a free atom or molecule in VASP, in several spin states (r²SCAN, r²SCAN+rVV10, PBEsol, RPBE) (1 atoms): 44 s on 16 vCPUs (Intel Xeon).", "r²SCAN single point in VASP, with Bader's charges by critic2 (95 atoms): 118 s on 16 vCPUs (Intel Xeon).", "single points in VASP (r²SCAN, HSE06), 2 runs (94 to 95 atoms): 263 to 519 s each on 16 vCPUs (AMD EPYC).", "single points of a free atom or molecule in VASP, in several spin states (r²SCAN, HSE06) (1 atoms): 64 s on 16 vCPUs (AMD EPYC)."]}